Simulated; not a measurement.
{"formula": "Ba2As", "space_group": "I4/mmm", "property": "surface energy and work function", "of": {"face": "(1 1 0)", "termination": "half a plane of Ba, with BaAs at 1.76 Å beneath it as cut"}, "method": {"name": "r²SCAN+rVV10 on a slab", "program": "dft", "known_error": "In our r²SCAN tests on four faces of Fe and Ni, work functions were 0.25 to 1.0 eV too low, and Fe's mean surface energy matched measurement; other magnets' are untested."}, "notes": ["The slab was started in the crystal's magnetic order, and no other was tried at the face.", "The surface stress is rough: in our test on one face of a metal, it went from 0.8 to 1.9 N/m with the mesh and the thickness.", "The cut leaves half of one plane on each side, and a face that ends in a whole plane can have very different values.", "The cut breaks 12.7 Ba–As (3.44 to 3.63 Å) bonds per nm², for the two new faces together.", "The slab is bare and stoichiometric. A learned potential (PET-OMat) chose its cut and starting positions, from which r²SCAN+rVV10 relaxed it. A reconstruction may have been missed, and no other thickness was tried."], "caution": "Some of these results are doubtful; see the notes after them.", "structure": {"cell": {"a": 4.972, "c": 17.961}, "sites": [["Ba", "4c", 0, 0.5, 0], ["Ba", "4e", 0, 0, 0.1839], ["As", "4e", 0, 0, 0.3673]], "relaxed_in": "r²SCAN+rVV10", "starting_structure": "a calculated one from the Materials Project", "slab": {"atoms": 18, "thickness_A": 10.5, "surface_cell": {"a": 7.03, "b": 9.64, "gamma": 111.4}}}, "values": {"surface_energy_J_per_m2": 0.37, "work_function_eV": 2.11, "tensile_surface_stress_averaged_over_directions_N_per_m": 0.7, "outer_atoms_move_out_from_slab_middle_A": {"Ba": 0.12}}, "ground_state": {"method": "r²SCAN+rVV10", "program": "dft", "energy_above_hull_meV_per_atom": 65, "magnetic_order": "ferromagnetic", "kind_of_order_is_decided_in_this_method": false}, "notes_on_the_results": {"notes": ["Those differ slightly, which adds to the error of any difference between the runs, and can by itself fail a check.", "Relaxing moves Ba atoms by up to 1.6 Å, so the values are of a face that has rearranged, and may no longer end as it was cut.", "The atoms of so soft a crystal can stay where the learned potential left them, with forces under the limit, so the outer atoms' moves are unsure.", "The final run, on a finer mesh than the relaxation's, leaves forces of up to 0.15 eV/Å, so the moves are rough.", "The remaining notes are on the crystal's structure and ground state.", "The magnetic order is undecided, since the lowest states are too close to rank with confidence. DFT often gives a metal weak moments that the real one lacks, so this one's may not be real."]}, "run_times": {"this_property": ["The learned potential PET-OMat, first guess at the structure, which DFT may not use (6 atoms): 14 s on 4 vCPUs (AMD EPYC).", "The learned potential PET-OMat, screening and relaxations of candidate slabs, 3 runs (at most 96 atoms): from 26 s (1 face) to 3.8 min (12 faces) on 16 vCPUs, summing to 6.2 min.", "r²SCAN+rVV10 relaxation in a fixed cell, 5 runs (spin-polarised, cell with vacuum): from 47 s (12 atoms, 64 k-points, 4 steps) to 6.0 min (36 atoms, 16 k-points, 6 steps) on 16 vCPUs (AMD EPYC), summing to 18 min.", "r²SCAN+rVV10 single point, 7 runs (spin-polarised): from 31 s (6 atoms, 968 k-points) to 5.7 min (36 atoms, 36 k-points, cell with vacuum) on 16 vCPUs (AMD EPYC), summing to 17 min.", "r²SCAN+rVV10 single point (12 atoms, 121 k-points, spin-polarised, cell with vacuum): 1.9 min on 16 vCPUs (AMD EPYC).", "Together these used 12 vCPU-hours.", "These runs were for 5 cuts of its faces together."]}}